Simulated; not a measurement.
{"formula": "Sn3Ir2Te3", "space_group": "R-3", "property": "large polarons", "method": {"name": "r²SCAN+rVV10, by Fröhlich's model and Feynman's solution of it, from the band masses, the Born charges and the vibrations at Γ, with the response to a field in r²SCAN", "program": "dft", "known_error": "In our tests on six simple semiconductors and halides, the electrons' coupling lay within 20% of the value that follows from measurements in five (listed by Devreese, arXiv:cond-mat/0004497) and was half of it in CuCl (whose measured phonon we took from memory), and holes, edges of d or f bands and compounds of Pb, Bi or Po weren't tested."}, "notes": ["Spin–orbit coupling is left out. Where an edge is made of the levels of Sn or Ir or Te, other than s levels, it can change that carrier's mass severalfold, and the other values change with the mass.", "Masses are in electron masses, at the polar phonons' energy from each band edge, and α is the Fröhlich coupling. The model leaves out short-range forces, which can trap a carrier whatever its α.", "Here k is in the reciprocal vectors of the cell that is given.", "The remaining notes are on the crystal's structure and ground state.", "Without spin–orbit coupling, a narrow gap in r²SCAN+rVV10 of a compound of Sb, Te, Hg or Tl can be too wide as well as too narrow."], "caution": "Some of these results are doubtful; see the notes after them.", "values": {"electron_frohlich_coupling": 0.224, "electron_polaron_binding_meV": 4.5, "electron_polaron_mass_m_e": 0.26, "hole_frohlich_coupling": 0.155, "hole_polaron_binding_meV": 3.1, "hole_polaron_mass_m_e": 0.12, "mean_longitudinal_polar_phonon_meV": 20}, "structure": {"cell": {"a": 13.238, "c": 16.242}, "sites": [["Sn", "18f", 0.0017, 0.1644, 0.3393], ["Sn", "18f", 0.0555, 0.7854, 0.9449], ["Ir", "6c", 0, 0, 0.2499], ["Ir", "18f", 0.0008, 0.5003, 0.7517], ["Te", "18f", 0.0163, 0.1797, 0.834], ["Te", "18f", 0.053, 0.6016, 0.1016]], "relaxed_in": "r²SCAN+rVV10", "starting_structure": "a calculated one from the Materials Project"}, "ground_state": {"method": "r²SCAN+rVV10", "program": "dft", "energy_above_hull_meV_per_atom": 0, "magnetic_order": "none"}, "notes_on_the_results": {"notes": ["ε∞ is 16.06 and ε₀ is 22.2, and 1/ε∞ − 1/ε₀, as a mean over directions, is 0.0172. The longitudinal polar modes that screen most lie between 14 and 29 meV.", "Electrons, at Γ: the conductivity mass is 0.25, and α uses ⟨√m⟩² = 0.24, over 2 bands. Summed over the polar modes, α is 0.22, and with a mean phonon of 20 meV the length √(ħ/2mω) is 27.7 Å. The polaron is bound by 4.5 meV, and its mass is 0.26. By direction and band, the masses run from about 0.11 to 0.65 or more, so one mass stands for them only roughly. Another valley at the zone-boundary point k = (0, 0, 1.5), 0.14 eV further from the gap, is left out.", "Holes, at Γ: the conductivity mass is 0.12, and α uses ⟨√m⟩² = 0.12. Summed over the polar modes, α is 0.16, and with a mean phonon of 20 meV the length √(ħ/2mω) is 40.0 Å. The polaron is bound by 3.1 meV, and its mass is 0.12.", "With so narrow a calculated gap, ε∞ and a light band's mass can be far off, and the polarons' values with them."]}, "run_times": {"this_property": ["r²SCAN+rVV10 finite-difference Γ-point phonons with their ground state (32 atoms, 54 k-points): 9.2 min on 16 vCPUs (AMD EPYC 9R45).", "r²SCAN DFPT permittivity and Born charges with their ground state (32 atoms, 54 k-points, further k-points of its own for the field's response): 5.4 min on 16 vCPUs (Intel Xeon 6975P-C).", "r²SCAN+rVV10 single point with band energies (32 atoms, 32 k-points, bands at 77 k-points): 5 s on one H100 GPU.", "r²SCAN+rVV10 single point with band energies, 3 runs (32 atoms, 32 k-points, bands at 3 k-points): 24 to 44 s each on 4 vCPUs, summing to 1.7 min.", "Together these used 4.0 vCPU-hours and 5 s of an H100."]}}